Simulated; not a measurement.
{"material": "monolayer HfS₂ on Ru(0001)", "family": "contacts to monolayer semiconductors", "design": {"channel": "HfS2", "contact": "Ru", "face": null}, "system": "monolayer HfS₂ on Ru(0001)", "channel": "HfS₂", "contact": "Ru", "contact_structure": "hcp", "contact_face": "(0001)", "method": "One unstrained sheet on a slab of the contact, relaxed in r²SCAN+rVV10 by our DFT code, with 0.1 eV of Gaussian smearing, from a structure that the learned potential PET-MAD had chosen and relaxed. The free sheet's HSE06 band edges, with spin–orbit shifts from r²SCAN in VASP, are placed by the electrostatic potential at the sheet's innermost atoms. The values are the cells' weighted mean.", "check_against_measurements": {"summary": "Against published spectra of 18 monolayers on clean conductors (such as those of Bruix et al.), hole barriers were 0.20 eV off (root mean square, and 0.64 at worst), and the change from one channel to another 0.13 eV off, while three monolayer transistors' electron barriers (Xing et al. and Liu et al.) were 0.16 to 0.63 eV under the calculated ones. The change from one contact to another is much less sure: in those spectra it was 0.23 eV off, no better than predicting no change (0.20), and in devices, mostly of thicker flakes that were calculated as one sheet, it was 0.34 eV off against 0.42, a gain that rests on one laboratory's series, with only 5 of 14 large calculated changes measured at half their size or more. One more measured contact gave no result, as its relaxation didn't settle. A later comparison, with one spectrum each of MoSSe, WSSe, PtTe₂, phosphorene, arsenene and PbI₂ (such as that of Sakano et al.), was worse: their hole barriers were 0.38 eV off (0.73 for phosphorene), and a change of channel 0.41 eV, against 0.73 for predicting none. Beyond those, only the dichalcogenides of Mo and W, PtSe₂, InSe and GaSe were compared. The other properties, the metallic compounds and most of the other contacts weren't.", "properties": {"electron barrier": {"bar": "missed, with an error of 0.23 eV in a change of contact in spectra, against 0.20 for predicting no change, though it met the bar in devices and, over all the spectra, for a change of channel", "least_change_taken_as_resolved": "0.45 eV"}, "hole barrier": {"bar": "missed, with an error of 0.23 eV in a change of contact in spectra, against 0.20 for predicting no change, though it met the bar in devices and, over all the spectra, for a change of channel", "least_change_taken_as_resolved": "0.45 eV"}}, "failed": {"a barrier's change between two contacts, against spectra": "an error in a change of 0.23 eV, against a bar of 0.40 and 0.20 for predicting no change, though it beat that against devices"}}, "limits": "This is an ideal, clean and static contact to an undoped sheet, unlike a metal that is evaporated straight onto one. The free sheet's edges are moved rigidly, which leaves out the contact's screening of the gap and the mixing of their states. Barriers read from transistors can be far lower. Only Fe, Co and Ni have spin, and no charge density wave is looked for. The sheet can shift one thin slab's work function by up to about 0.3 eV.", "caution": "Some of these results are doubtful; see the notes after them.", "definitions": "The electron barrier is the sheet's conduction edge less the Fermi level, and the hole barrier the Fermi level less its valence edge. The spacing is between the two facing planes of atoms. The work of separation parts the two without letting either relax.", "free_sheet": {"lattice_A": [3.633, 3.633], "ionisation_energy_eV": 6.946, "electron_affinity_eV": 4.893}, "values": {"electron_barrier_eV": 0.332, "hole_barrier_eV": 1.721, "work_function_of_slab_underside_eV": 5.073, "vacuum_level_change_on_adding_sheet_eV": 0.019, "rigid_work_of_separation_J_per_m2": 1.636, "spacing_between_outer_planes_A": 2.112}, "cells": [{"contact_thickness": "5 planes", "contact_strains": [0.0186, 0.0186], "area_A2": 45.73, "weight": 0.5, "values": {"electron_barrier_eV": 0.339, "hole_barrier_eV": 1.714, "work_function_of_slab_underside_eV": 5.049, "vacuum_level_change_on_adding_sheet_eV": 0.034, "rigid_work_of_separation_J_per_m2": 1.698, "spacing_between_outer_planes_A": 2.093}, "largest_force_eV_per_A": 0.014, "structure_from_learned_potential": {"cell_A": [[7.266, 0.0, 0.0], [-3.633, 6.293, 0.0], [0.0, 0.0, 27.438]], "symbols": ["Hf", "S", "S", "Hf", "S", "S", "Hf", "S", "S", "Hf", "S", "S", "Ru", "Ru", "Ru", "Ru", "Ru", "Ru", "Ru", "Ru", "Ru", "Ru", "Ru", "Ru", "Ru", "Ru", "Ru", "Ru", "Ru", "Ru", "Ru", "Ru", "Ru", "Ru", "Ru", "Ru", "Ru", "Ru", "Ru", "Ru", "Ru", "Ru", "Ru", "Ru", "Ru", "Ru", "Ru"], "positions_A": [[-0.25, 0.706, 18.991], [-0.188, 2.857, 20.339], [1.514, 1.738, 17.401], [-2.029, 3.932, 18.982], [-2.068, 5.999, 20.438], [-0.294, 5.022, 17.4], [3.332, 0.78, 18.977], [3.342, 2.909, 20.335], [5.2, 1.804, 17.615], [1.562, 3.904, 18.79], [1.527, 5.94, 20.337], [3.458, 4.949, 17.403], [-0.017, -0.021, 15.365], [2.588, 0.926, 15.366], [0.546, 2.68, 15.346], [-1.529, 4.487, 15.365], [5.194, 1.797, 15.333], [3.116, 3.625, 15.347], [1.014, 5.38, 15.348], [-0.519, 1.498, 13.314], [2.076, 2.397, 13.314], [0.0, 4.195, 13.314], [-2.076, 5.993, 13.314], [4.671, 3.296, 13.314], [2.595, 5.094, 13.314], [4.152, 0.599, 13.314], [0.0, 0.0, 11.175], [2.595, 0.899, 11.175], [0.519, 2.697, 11.175], [-1.557, 4.495, 11.175], [5.19, 1.798, 11.175], [3.114, 3.596, 11.175], [1.038, 5.394, 11.175], [-0.519, 1.498, 9.038], [2.076, 2.397, 9.038], [0.0, 4.195, 9.038], [-2.076, 5.993, 9.038], [4.671, 3.296, 9.038], [2.595, 5.094, 9.038], [4.152, 0.599, 9.038], [0.0, 0.0, 7.0], [2.595, 0.899, 7.0], [0.519, 2.697, 7.0], [-1.557, 4.495, 7.0], [5.19, 1.798, 7.0], [3.114, 3.596, 7.0], [1.038, 5.394, 7.0]]}, "structure_after_dft": {"cell_A": [[7.266, 0.0, 0.0], [-3.633, 6.293, 0.0], [0.0, 0.0, 27.438]], "symbols": ["Hf", "S", "S", "Hf", "S", "S", "Hf", "S", "S", "Hf", "S", "S", "Ru", "Ru", "Ru", "Ru", "Ru", "Ru", "Ru", "Ru", "Ru", "Ru", "Ru", "Ru", "Ru", "Ru", "Ru", "Ru", "Ru", "Ru", "Ru", "Ru", "Ru", "Ru", "Ru", "Ru", "Ru", "Ru", "Ru", "Ru", "Ru", "Ru", "Ru", "Ru", "Ru", "Ru", "Ru"], "positions_A": [[-0.275, 0.702, 19.0], [-0.149, 2.864, 20.264], [1.511, 1.662, 17.374], [-2.031, 3.904, 18.999], [-2.077, 5.991, 20.433], [-0.354, 5.047, 17.374], [3.34, 0.782, 18.999], [3.3, 2.932, 20.264], [5.189, 1.796, 17.6], [1.556, 3.894, 18.556], [1.516, 5.885, 20.264], [3.51, 4.971, 17.374], [-0.02, -0.02, 15.338], [2.588, 0.926, 15.338], [0.561, 2.693, 15.351], [-1.53, 4.487, 15.338], [5.19, 1.798, 15.301], [3.097, 3.634, 15.351], [1.014, 5.36, 15.351], [-0.519, 1.498, 13.303], [2.076, 2.397, 13.303], [0.0, 4.195, 13.303], [-2.076, 5.993, 13.303], [4.671, 3.296, 13.303], [2.595, 5.094, 13.303], [4.152, 0.599, 13.303], [0.0, 0.0, 11.181], [2.595, 0.899, 11.181], [0.519, 2.697, 11.181], [-1.557, 4.495, 11.181], [5.19, 1.798, 11.181], [3.114, 3.596, 11.181], [1.038, 5.394, 11.181], [-0.519, 1.498, 9.064], [2.076, 2.397, 9.064], [0.0, 4.195, 9.064], [-2.076, 5.993, 9.064], [4.671, 3.296, 9.064], [2.595, 5.094, 9.064], [4.152, 0.599, 9.064], [0.0, 0.0, 7.045], [2.595, 0.899, 7.045], [0.519, 2.697, 7.045], [-1.557, 4.495, 7.045], [5.19, 1.798, 7.045], [3.114, 3.596, 7.045], [1.038, 5.394, 7.045]]}}, {"contact_thickness": "6 planes", "contact_strains": [0.0186, 0.0186], "area_A2": 45.73, "weight": 0.5, "values": {"electron_barrier_eV": 0.325, "hole_barrier_eV": 1.729, "work_function_of_slab_underside_eV": 5.098, "vacuum_level_change_on_adding_sheet_eV": 0.003, "rigid_work_of_separation_J_per_m2": 1.574, "spacing_between_outer_planes_A": 2.132}, "largest_force_eV_per_A": 0.02, "structure_from_learned_potential": {"cell_A": [[7.266, 0.0, 0.0], [-3.633, 6.293, 0.0], [0.0, 0.0, 29.558]], "symbols": ["Hf", "S", "S", "Hf", "S", "S", "Hf", "S", "S", "Hf", "S", "S", "Ru", "Ru", "Ru", "Ru", "Ru", "Ru", "Ru", "Ru", "Ru", "Ru", "Ru", "Ru", "Ru", "Ru", "Ru", "Ru", "Ru", "Ru", "Ru", "Ru", "Ru", "Ru", "Ru", "Ru", "Ru", "Ru", "Ru", "Ru", "Ru", "Ru", "Ru", "Ru", "Ru", "Ru", "Ru", "Ru", "Ru", "Ru", "Ru", "Ru", "Ru", "Ru"], "positions_A": [[3.16, 5.732, 21.102], [3.122, 7.8, 22.558], [4.896, 6.822, 19.52], [1.308, 8.802, 21.111], [1.369, 10.953, 22.459], [3.072, 9.833, 19.521], [6.753, 5.706, 20.91], [6.718, 7.743, 22.457], [8.648, 6.75, 19.523], [4.89, 8.874, 21.097], [4.898, 11.003, 22.455], [6.757, 9.897, 19.735], [0.028, -0.008, 17.483], [2.572, 0.885, 17.466], [0.512, 2.724, 17.485], [-1.53, 4.477, 17.464], [5.174, 1.777, 17.482], [3.118, 3.595, 17.452], [1.04, 5.423, 17.465], [-0.519, 1.498, 15.434], [2.076, 2.397, 15.434], [0.0, 4.195, 15.434], [-2.076, 5.993, 15.434], [4.671, 3.296, 15.434], [2.595, 5.094, 15.434], [4.152, 0.599, 15.434], [0.0, 0.0, 13.285], [2.595, 0.899, 13.285], [0.519, 2.697, 13.285], [-1.557, 4.495, 13.285], [5.19, 1.798, 13.285], [3.114, 3.596, 13.285], [1.038, 5.394, 13.285], [-0.519, 1.498, 11.183], [2.076, 2.397, 11.183], [0.0, 4.195, 11.183], [-2.076, 5.993, 11.183], [4.671, 3.296, 11.183], [2.595, 5.094, 11.183], [4.152, 0.599, 11.183], [0.0, 0.0, 9.036], [2.595, 0.899, 9.036], [0.519, 2.697, 9.036], [-1.557, 4.495, 9.036], [5.19, 1.798, 9.036], [3.114, 3.596, 9.036], [1.038, 5.394, 9.036], [-0.519, 1.498, 7.0], [2.076, 2.397, 7.0], [0.0, 4.195, 7.0], [-2.076, 5.993, 7.0], [4.671, 3.296, 7.0], [2.595, 5.094, 7.0], [4.152, 0.599, 7.0]]}, "structure_after_dft": {"cell_A": [[7.266, 0.0, 0.0], [-3.633, 6.293, 0.0], [0.0, 0.0, 29.558]], "symbols": ["Hf", "S", "S", "Hf", "S", "S", "Hf", "S", "S", "Hf", "S", "S", "Ru", "Ru", "Ru", "Ru", "Ru", "Ru", "Ru", "Ru", "Ru", "Ru", "Ru", "Ru", "Ru", "Ru", "Ru", "Ru", "Ru", "Ru", "Ru", "Ru", "Ru", "Ru", "Ru", "Ru", "Ru", "Ru", "Ru", "Ru", "Ru", "Ru", "Ru", "Ru", "Ru", "Ru", "Ru", "Ru", "Ru", "Ru", "Ru", "Ru", "Ru", "Ru"], "positions_A": [[3.153, 5.709, 21.118], [3.115, 7.793, 22.554], [4.867, 6.828, 19.511], [1.291, 8.802, 21.117], [1.381, 10.948, 22.428], [3.073, 9.793, 19.511], [6.748, 5.695, 20.819], [6.714, 7.716, 22.427], [8.669, 6.756, 19.511], [4.9, 8.868, 21.117], [4.882, 11.007, 22.427], [6.748, 9.891, 19.713], [0.029, -0.005, 17.432], [2.564, 0.87, 17.437], [0.509, 2.725, 17.432], [-1.516, 4.483, 17.437], [5.171, 1.776, 17.432], [3.114, 3.596, 17.401], [1.028, 5.435, 17.437], [-0.519, 1.498, 15.41], [2.076, 2.397, 15.41], [0.0, 4.195, 15.41], [-2.076, 5.993, 15.41], [4.671, 3.296, 15.41], [2.595, 5.094, 15.41], [4.152, 0.599, 15.41], [0.0, 0.0, 13.295], [2.595, 0.899, 13.295], [0.519, 2.697, 13.295], [-1.557, 4.495, 13.295], [5.19, 1.798, 13.295], [3.114, 3.596, 13.295], [1.038, 5.394, 13.295], [-0.519, 1.498, 11.168], [2.076, 2.397, 11.168], [0.0, 4.195, 11.168], [-2.076, 5.993, 11.168], [4.671, 3.296, 11.168], [2.595, 5.094, 11.168], [4.152, 0.599, 11.168], [0.0, 0.0, 9.057], [2.595, 0.899, 9.057], [0.519, 2.697, 9.057], [-1.557, 4.495, 9.057], [5.19, 1.798, 9.057], [3.114, 3.596, 9.057], [1.038, 5.394, 9.057], [-0.519, 1.498, 7.042], [2.076, 2.397, 7.042], [0.0, 4.195, 7.042], [-2.076, 5.993, 7.042], [4.671, 3.296, 7.042], [2.595, 5.094, 7.042], [4.152, 0.599, 7.042]]}}], "notes_on_the_results": {"notes": ["the sheet is chemically bound, by over 1 J/m², so mixed states may lie in its gap, and the barriers only say where the free sheet's edges would lie"]}, "run_times": ["starting structure from the learned potential PET-MAD, 2 runs (47 to 54 atoms): 26 to 33 s each on 16 vCPUs (Intel Xeon).", "r²SCAN+rVV10 relaxation in our DFT code, 2 runs (47 to 54 atoms): 171 to 300 s each on 16 vCPUs (AMD EPYC, Intel Xeon).", "r²SCAN+rVV10 single point in our DFT code, 2 runs (47 to 54 atoms): 227 to 328 s each on 16 vCPUs (AMD EPYC, Intel Xeon).", "r²SCAN+rVV10 single points on the whole and its two parts in our DFT code, 2 runs (47 to 54 atoms): 76 to 79 s each on 16 vCPUs (AMD EPYC)."]}